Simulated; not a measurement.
{"formula": "PtC4N2H16Cl6", "space_group": "Immm", "property": "band gap under pressure", "method": {"name": "r²SCAN+rVV10, from cells of slightly less and more volume with the shape and atoms relaxed, at 0 K", "program": "dft", "known_error": "In our tests of r²SCAN on nine mostly stiff crystals without moments, the gap's dE/d ln V was on average 1.0 eV from the measured one and its dE/dP 7 meV per GPa, though a soft crystal's error per GPa can be many times that."}, "notes": ["The slopes leave out spin–orbit coupling, which can change them.", "The remaining notes are on the crystal's structure and ground state.", "In a crystal of molecules, the gap in r²SCAN+rVV10 was typically 35 to 45% narrower than by G₀W₀ in our tests.", "With spin–orbit coupling a gap in r²SCAN+rVV10 is usually too narrow, so it needn't be nearer the real one than the gap without."], "caution": "Some of these results are doubtful; see the notes after them.", "values": {"gap_slope_with_pressure_meV_per_GPa": null, "gap_slope_with_log_volume_eV": null, "least_direct_gap_slope_with_log_volume_eV": null, "hydrostatic_bulk_modulus_GPa": null}, "structure": {"cell": {"a": 6.924, "b": 9.946, "c": 11.095}, "sites": [["N", "4i", 0, 0, 0.2072], ["H", "8l", 0, 0.2111, 0.2209], ["H", "8m", 0.1179, 0, 0.1511], ["H", "16o", 0.1289, 0.1255, 0.3364], ["Pt", "2b", 0, 0.5, 0.5], ["C", "8l", 0, 0.1245, 0.2806], ["Cl", "4j", 0.5, 0, 0.2109], ["Cl", "8n", 0.2597, 0.1644, 0]], "relaxed_in": "r²SCAN+rVV10", "starting_structure": "a calculated one from the Materials Project"}, "ground_state": {"method": "r²SCAN+rVV10", "program": "dft", "energy_above_hull_meV_per_atom": 74, "band_gap_eV": 2.44, "band_gap_with_spin_orbit_eV": 2.3, "magnetic_order": "none"}, "notes_on_the_results": {"notes": ["Under pressure the structure rearranges, with atoms moving by up to 0.16 Å, so the numbers that follow may be far off, and don't count as results. With 2% less and more volume (steps of 0.02 in ln V), and the shape and atoms relaxed, the pressure changes by +0.02 and −0.18 GPa, which is a bulk modulus of 5.0 GPa. Each 1% of volume changes a by 0.14%, b by −1.19% and c by 2.05%. The r²SCAN+rVV10 gap changes by −11 meV when squeezed and by +15 meV when stretched, so dE/d ln V is 0.64 eV and dE/dP is −127.2 meV per GPa. The least direct gap changes by −9 meV when squeezed and by +10 meV when stretched, so its dE/d ln V is 0.49 eV and its dE/dP is −97.3 meV per GPa.", "Its elastic constants didn't settle whether the structure is mechanically stable, and these results are for it with its symmetry kept."]}, "run_times": {"this_property": ["r²SCAN+rVV10 relaxation in a fixed cell, 8 runs (29 atoms, 96 k-points): from 13 s (2 steps) to 25 s (6 steps) on 16 vCPUs (Intel Xeon), summing to 2.6 min.", "r²SCAN+rVV10 single point with band energies, 3 runs (29 atoms): from 7 s to 13 s (both of those: 24 k-points, bands at 42 k-points) on 16 vCPUs (Intel Xeon), summing to 31 s.", "Together these used 49 vCPU-minutes."]}}